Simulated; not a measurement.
{"formula": "HfSe2", "space_group": "P-3m1", "property": "Seebeck coefficient against doping and temperature", "of": {"carriers": "electrons"}, "method": {"name": "Boltzmann equation at a constant relaxation time, on HSE06's bands with spin–orbit coupling, as our own script fitted them to its levels and r²SCAN's", "program": "The DFT code and BoltzTraP2 26.3.1", "known_error": "In our tests on 16 doped crystals with gaps under 1 eV in r²SCAN, it missed 66 measured coefficients by 20 μV/K in the median, and nine in ten by under 70."}, "notes": ["BoltzTraP2 interpolated the bands from 461 k-points that symmetry leaves distinct, and misses further points near the edges by about 1 meV.", "Each mass is that of one parabolic band with as many electrons and the same conductivity or Seebeck coefficient. Those are of the electrons alone, and count the undoped crystal's own among them.", "The values without an axis are for grains of all orientations side by side.", "While one sign of carrier conducts, the coefficient depends on how the relaxation time changes with energy, and not on its length. The second set of values has scattering in proportion to the density of states, which in doped crystals missed measurements by more, nearly always falling short, and sometimes had the wrong sign.", "Doping only moves the Fermi level in the static crystal's bands, which is crude at 10²¹ per cm³. Phonon drag and polarons are left out, and whether the crystal can be so doped or so heated isn't calculated.", "The remaining notes are on the crystal's structure and ground state.", "With spin–orbit coupling a gap in r²SCAN+rVV10 is usually too narrow, so it needn't be nearer the real one than the gap without."], "caution": "Some of these results are doubtful; see the notes after them.", "values": {"net_doping_per_cm3": [1e+18, 1e+19, 1e+20, 1e+21], "seebeck_coefficient_microvolt_per_K": {"300 K": [-572, -375, -192, -71], "600 K": [-679, -481, -288, -120], "900 K": [-548, -532, -339, -154]}, "seebeck_coefficient_with_scattering_by_density_of_states_microvolt_per_K": {"300 K": [-507, -312, -134, -46], "600 K": [-610, -414, -224, -89], "900 K": [-210, -470, -286, -125]}, "seebeck_coefficient_by_axis_microvolt_per_K": {"a": {"300 K": [-575, -378, -195, -73], "600 K": [-682, -485, -291, -122], "900 K": [-581, -536, -342, -156]}, "c": {"300 K": [-545, -347, -160, -24], "600 K": [-623, -425, -230, -61], "900 K": [-92, -459, -274, -94]}}, "conductivity_over_relaxation_time_1e18_per_ohm_m_s": {"300 K": [0.057, 0.56, 5.6, 52], "600 K": [0.054, 0.54, 5.3, 51], "900 K": [0.066, 0.52, 5.1, 49]}, "conductivity_over_relaxation_time_by_axis_1e18_per_ohm_m_s": {"a": {"300 K": [0.077, 0.77, 7.7, 75], "600 K": [0.075, 0.75, 7.5, 73], "900 K": [0.092, 0.74, 7.3, 72]}, "c": {"300 K": [0.015, 0.15, 1.3, 6.1], "600 K": [0.01, 0.1, 0.94, 5.3], "900 K": [0.013, 0.073, 0.69, 4.6]}}, "undoped_seebeck_coefficient_microvolt_per_K": {"600 K": 13, "900 K": -26}, "undoped_seebeck_coefficient_with_scattering_by_density_of_states_microvolt_per_K": {"600 K": 557, "900 K": 350}, "undoped_seebeck_coefficient_by_axis_microvolt_per_K": {"a": {"600 K": -76, "900 K": -109}, "c": {"600 K": 571, "900 K": 483}}, "undoped_conductivity_over_relaxation_time_1e18_per_ohm_m_s": {"600 K": 0.00098, "900 K": 0.042}, "undoped_conductivity_over_relaxation_time_by_axis_1e18_per_ohm_m_s": {"a": {"600 K": 0.0013, "900 K": 0.054}, "c": {"600 K": 0.00041, "900 K": 0.018}}, "undoped_carriers_of_each_sign_per_cm3": {"600 K": 8500000000000000.0, "900 K": 3.9e+17}, "fermi_level_above_the_conduction_band_bottom_eV": {"300 K": [-0.1, -0.04, 0.03, 0.17], "600 K": [-0.27, -0.15, -0.02, 0.16], "900 K": [-0.45, -0.28, -0.1, 0.13]}, "conductivity_mass_in_electron_masses": {"300 K": [0.5, 0.5, 0.51, 0.54], "600 K": [0.52, 0.53, 0.53, 0.56], "900 K": [0.55, 0.55, 0.55, 0.57]}, "seebeck_mass_in_electron_masses": {"300 K": [1.8, 1.8, 1.9, 2.4], "600 K": [2.1, 2.1, 2.1, 2.3], "900 K": [2.1, 2.1, 2.1, 2.1]}, "highest_power_factor_over_relaxation_time_1e10_W_per_m_K2_s": {"300 K": 27, "600 K": 74, "900 K": 120}, "doping_at_that_power_factor_per_cm3": {"300 K": 7e+20, "600 K": 8e+20, "900 K": 1e+21}, "seebeck_coefficient_at_that_power_factor_microvolt_per_K": {"300 K": -84, "600 K": -138, "900 K": -157}, "with_a_coefficient_of_at_least_100_microvolt_per_K": {"highest_power_factor_over_relaxation_time_1e10_W_per_m_K2_s": {"300 K": 26}, "doping_at_that_power_factor_per_cm3": {"300 K": 5e+20}, "seebeck_coefficient_at_that_power_factor_microvolt_per_K": {"300 K": -101}}, "gap_of_these_bands_eV": 0.96}, "structure": {"cell": {"a": 3.752, "c": 6.207}, "sites": [["Hf", "1a", 0, 0, 0], ["Se", "2d", "1/3", "2/3", 0.2511]], "relaxed_in": "r²SCAN+rVV10", "starting_structure": "a calculated one from the Materials Project"}, "ground_state": {"method": "r²SCAN+rVV10", "program": "dft", "energy_above_hull_meV_per_atom": 0, "magnetic_order": "none"}, "notes_on_the_results": {"notes": ["The bands are r²SCAN's, corrected by a fit to HSE06's own levels at 57 k-points. Near the edges the fit misses a point that is left out of it by about 7 meV, on average.", "The bands have a gap of 0.96 eV, against a gap of 0.64 eV in r²SCAN with spin–orbit coupling.", "Within 0.3 eV of their bottom, the conduction bands have minima at L (3 valleys). Valleys with a barrier of under 15 meV between them count as one.", "The undoped crystal's own electrons and holes change the coefficient by 10 μV/K or more up to 10¹⁸ per cm³ at 900 K, and the second set's often at heavier doping and lower temperature too. Those values hang on the gap, and on giving electrons and holes the same relaxation time.", "The undoped values hang on the gap, and the coefficient above all on the assumption that electrons and holes have the same relaxation time. At 900 K the two sets disagree even in its sign, so the bands alone don't settle it. At 600 K they hold only for a perfect crystal, since a real one's defects can outnumber so few carriers. At 300 K the gap is too wide for the sums to give them.", "The highest power factor is sought among the dopings of 10¹⁷ to 10²¹ per cm³ that give the coefficient the carriers' own sign, and leave the Fermi level within 0.5 eV of the gap. At 300 K its coefficient is under 100 μV/K in size, so the carriers' own conduction of heat would leave a poor thermoelectric.", "The remaining notes are on the crystal's structure and ground state.", "At its size, the gap in r²SCAN+rVV10 is typically 20 to 40% too narrow, by our tests, and can be under half the real one."]}, "run_times": {"this_property": ["r²SCAN single point, 2 runs (3 atoms): 2 s (144 k-points) and 4 s (600 k-points) on 4 vCPUs (AMD EPYC).", "r²SCAN single point with band energies, 3 runs (3 atoms, 320 k-points): from 3 s (bands at 15 k-points) to 7 s (bands at 207 k-points) on 4 vCPUs, summing to 14 s.", "r²SCAN+SOC single point with band energies, 4 runs (3 atoms, 288 k-points): from 46 s (bands at 19 k-points) to 67 s (bands at 123 k-points) on 4 vCPUs, summing to 3.7 min.", "r²SCAN+SOC single point with band energies (3 atoms, 288 k-points, bands at 183 k-points): 30 s on 16 vCPUs (AMD EPYC).", "Gaussian-process model of a hybrid's correction to the bands, 3 runs: 1 to 5 s each on 4 vCPUs, summing to 8 s.", "HSE06+SOC single point with band energies, 2 runs (3 atoms, 108 k-points, light settings): 4.7 min (bands at 21 k-points) and 5.5 min (bands at 17 k-points) on 16 vCPUs.", "BoltzTraP2, band interpolation and Boltzmann transport (3 atoms, 5 bands, 461 irreducible k-points): 9 s on 4 vCPUs (AMD EPYC).", "BoltzTraP2, band interpolation and search for valleys (3 atoms, 5 bands, 461 irreducible k-points): 7 s on 4 vCPUs (AMD EPYC).", "Together these used 3.1 vCPU-hours."]}}